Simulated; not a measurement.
{"formula": "C16H16Se2", "space_group": "P2_1/c", "property": "band gap", "method": {"name": "HSE06, without phonons or spin–orbit coupling, but for the values that name the coupling", "program": "dft", "known_error": "In our tests on crystals of molecules or rare-gas atoms, HSE06's gap was 2 to 4.6 eV narrower than our G₀W₀'s and 3.8 narrower than one measured band gap, though 0.3 above one edge of absorption."}, "notes": ["HSE06's band edges were sought on its k-mesh, at points where the ground state's bands lie at or near their edges, and where its own levels pointed to a narrower gap. So a place that symmetry doesn't fix is usually taken from those bands, and is only rough.", "Coordinates of k are in the reciprocal axes of the conventional cell."], "values": {"band_gap_eV": 4.22, "gap_type": "indirect, but nearly direct", "valence_top_at": "zone-boundary point k = (0.5, 0, 0)", "conduction_bottom_at": "near k = (0.35, 0.26, −0.32)", "least_direct_gap_eV": 4.23, "least_direct_gap_at": "zone-boundary point k = (0.5, 0, 0)", "band_gap_with_spin_orbit_eV": 4.22}, "structure": {"cell": {"a": 8.052, "b": 4.727, "c": 16.842, "beta": 97.28}, "sites": [["C", "4e", 0.0396, 0.249, 0.1294], ["C", "4e", 0.1787, 0.0448, 0.1242], ["C", "4e", 0.1825, 0.1439, 0.9769], ["C", "4e", 0.2443, 0.5147, 0.5524], ["C", "4e", 0.2451, 0.5944, 0.6943], ["C", "4e", 0.3728, 0.7096, 0.1948], ["C", "4e", 0.375, 0.7106, 0.5541], ["C", "4e", 0.4386, 0.6509, 0.1241], ["H", "4e", 0.0305, 0.086, 0.5841], ["H", "4e", 0.0522, 0.1495, 0.688], ["H", "4e", 0.0549, 0.22, 0.9773], ["H", "4e", 0.1957, 0.5415, 0.7496], ["H", "4e", 0.26, 0.1699, 0.47], ["H", "4e", 0.422, 0.6046, 0.25], ["H", "4e", 0.426, 0.754, 0.4987], ["H", "4e", 0.461, -0.0025, 0.3762], ["Se", "4e", 0.1808, 0.5559, 0.3748]], "relaxed_in": "r²SCAN+rVV10", "starting_structure": "a measured one from the Crystallography Open Database"}, "ground_state": {"method": "r²SCAN+rVV10", "program": "dft", "energy_above_hull_meV_per_atom": 149, "band_gap_eV": 3.39, "magnetic_order": "none"}, "notes_on_the_results": {"notes": ["Spin–orbit coupling doesn't change the gap in r²SCAN on this structure, and so is taken not to change HSE06's.", "The remaining notes are on the crystal's structure and ground state.", "Its volume ends 6% smaller than in the measured structure from which it began. The calculation leaves out thermal and zero-point expansion."]}, "run_times": {"this_property": ["HSE06 single point with band energies (68 atoms, 8 k-points, bands at 5 k-points): 72 s on 16 vCPUs (Intel Xeon).", "r²SCAN single point, 2 runs (68 atoms): 14 s (18 k-points) and 27 s (70 k-points) on 16 vCPUs (Intel Xeon).", "r²SCAN single point with band energies, 3 runs (68 atoms, 18 k-points): from 12 s (bands at 43 k-points) to 58 s (bands at 56 k-points) on 16 vCPUs, summing to 85 s.", "r²SCAN+SOC single point with band energies (68 atoms, 18 k-points, with a search for the band edges over many further k-points): 38 s on 16 vCPUs (Intel Xeon).", "Together these used 63 vCPU-minutes.", "Of these, the runs added for a study of the band edges with spin–orbit coupling (methods run: r²SCAN, r²SCAN+SOC) used 44 vCPU-minutes.", "A calculation may also rest on runs that weren't added for it."]}}